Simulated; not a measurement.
{"formula": "NaBaCe2(CO3)4F", "space_group": "P6_3/mmc", "property": "electronic permittivity and Born charges", "method": {"name": "HSE06 perturbation theory, with the ions held, on the structure from r²SCAN+U (U = 1 eV on Ce), in its magnetic order", "program": "dft", "known_error": "In our tests of HSE06 on 15 magnetic insulators, beside four in which it gave no value or didn't finish, the electronic permittivity was typically 6% from the measured one, and no crystal's mean error was much over 10%, except in two compounds of Eu, whose values were 20 and 51% too high."}, "notes": ["The indices and the reflectance, at normal incidence, hold well below the gap and above the vibrations, and the polarisability is by Clausius and Mossotti's relation. A single permittivity is a mean over directions, and the single index and the reflectance follow from the mean electronic permittivity. The principal indices are listed lowest first, and the birefringence is their spread.", "Tensors have x along a and y in the plane of a and b, and a Born tensor is that of the atom at its site's listed position, with a row for each direction of the field. An element's sites are numbered in the structure's order.", "The structure's stability wasn't tested in HSE06.", "The remaining notes are on the crystal's structure and ground state.", "In our tests on UO₂, CeO₂ and CeF₃, the gap in r²SCAN+U was about 1 to 3 eV too narrow (against the measured gaps in Chen and Kaltsoyannis, J. Phys. Chem. C 126, 11426, 2022; Lukens et al., Chemical Science, 2023; and Itoh et al., Journal of Luminescence, 2009).", "r²SCAN+U can choose the wrong magnetic order, or give one to a crystal that really has none."], "caution": "The crystal's structure or ground state is in some doubt; see the notes after the results.", "structure": {"cell": {"a": 5.099, "c": 22.933}, "sites": [["Na", "2c", "1/3", "2/3", 0.25], ["Ba", "2a", 0, 0, 0], ["Ce", "4f", "1/3", "2/3", 0.6465], ["C", "4e", 0, 0, 0.1775], ["C", "4f", "1/3", "2/3", 0.0665], ["O", "12k", 0.1452, 0.2904, 0.1763], ["O", "12k", 0.4788, 0.9576, 0.0652], ["F", "2d", "1/3", "2/3", 0.75]], "relaxed_in": "r²SCAN+U (U = 1 eV on Ce)", "starting_structure": "a calculated one from the Materials Project"}, "values": {"electronic_permittivity": 2.97, "refractive_index": 1.72, "principal_refractive_indices": [1.579, 1.791, 1.791], "birefringence": 0.212, "reflectance_below_the_gap": 0.071, "electronic_polarisability_Å3_per_formula_unit": 24.4, "electronic_permittivity_tensor": [[3.21, 0, 0], [0, 3.21, 0], [0, 0, 2.49]], "born_charges_e": [{"site": "Na", "mean": 1.24, "tensor": [[1.24, 0, 0], [0, 1.24, 0], [0, 0, 1.26]]}, {"site": "Ba", "mean": 2.69, "tensor": [[2.76, 0, 0], [0, 2.76, 0], [0, 0, 2.54]]}, {"site": "Ce", "mean": 4.45, "tensor": [[4.68, 0, 0], [0, 4.68, 0], [0, 0, 4.0]]}, {"site": "C1", "mean": 2.05, "tensor": [[2.88, 0, 0], [0, 2.88, 0], [0, 0, 0.4]]}, {"site": "C2", "mean": 2.47, "tensor": [[3.56, 0, 0], [0, 3.56, 0], [0, 0, 0.29]]}, {"site": "O1", "mean": -1.57, "tensor": [[-1.86, 0, 0], [0, -2.13, 0.12], [0, 0, -0.71]]}, {"site": "O2", "mean": -1.8, "tensor": [[-1.43, 0, 0], [0, -2.92, -0.35], [0, -0.23, -1.05]]}, {"site": "F", "mean": -1.67, "tensor": [[-1.21, 0, 0], [0, -1.21, 0], [0, 0, -2.58]]}]}, "ground_state": {"method": "r²SCAN+U", "program": "dft", "energy_above_hull_meV_per_atom": 0, "magnetic_order": "ferromagnetic", "kind_of_order_is_decided_in_this_method": false}, "notes_on_the_results": {"notes": ["The remaining notes are on the crystal's structure and ground state.", "The magnetic order is undecided, since the lowest states are too close to rank with confidence."]}, "run_times": {"this_property": ["HSE06 single point (42 atoms, 16 k-points, spin-polarised): 4.5 min on 16 vCPUs (Intel Xeon).", "HSE06 DFPT permittivity and Born charges with their ground state (42 atoms, 16 k-points, spin-polarised): 18 min on 32 vCPUs (AMD EPYC).", "Together these used 11 vCPU-hours."]}}